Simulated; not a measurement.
{"formula": "CoCl2", "space_group": "R-3m", "property": "the gap in a hybrid made for molecules, with unscreened exchange at long range", "method": {"name": "a long-range corrected hybrid, starting from the crystal as relaxed in r²SCAN+U+rVV10 (U = 2.3 eV on Co)", "program": "dft", "settings": {"hybrid": "CAM-B3LYP"}, "run_in": "CAM-B3LYP", "as_run": ["The DFT code calculated the crystal as relaxed in r²SCAN+U+rVV10, with no atom moved and in its magnetic order, in CAM-B3LYP, which has 19% exact exchange at short range and 65% at long range, with parameters fitted to molecules."], "in_general": "CAM-B3LYP (Yanai et al., 2004) and LC-ωPBE (Vydrov and Scuseria, 2006) lack a crystal's screening. Spin–orbit coupling and zero-point motion are left out. Allowing for those, in our tests CAM-B3LYP's gaps were 1 to 3 eV too wide in semiconductors and main-group oxides, and LC-ωPBE's 4 to 5, reaching 5 and 7 with partly filled d shells. CAM-B3LYP was within about 1 eV in alkali halides and alkaline-earth fluorides. The DFT code gives the levels and the moments. Our own scripts find the band edges, taking levels between the k-mesh's points from a like hybrid of shorter range."}, "values": {"band_gap_by_CAM-B3LYP_in_eV": 7.28}, "structure": {"cell": {"a": 3.555, "c": 17.177}, "sites": [["Co", "3a", 0, 0, 0], ["Cl", "6c", 0, 0, 0.2559]], "relaxed_in": "r²SCAN+U+rVV10 (U = 2.3 eV on Co)", "starting_structure": "a measured one from the Crystallography Open Database"}, "notes_on_the_results": {"notes": ["The DFT code calculated the crystal as relaxed in r²SCAN+U+rVV10, with no atom moved and in its magnetic order, in CAM-B3LYP, which has 19% exact exchange at short range and 65% at long range, with parameters fitted to molecules.", "Band gap (CAM-B3LYP): 7.28 eV, direct. That is in the zone of the magnetic cell, which is twice as large as the crystal's primitive cell and folds its bands. r²SCAN+U+rVV10's own gap is 3.16 eV, and its least direct gap is 3.21 eV.", "Moments in CAM-B3LYP: Co 2.68 (2.67 before) μB, with a net moment of 0.00 μB per formula unit."]}, "run_times": {"this_calculation": ["CAM-B3LYP single point (6 atoms, 49 k-points, spin-polarised): 44 s on 16 vCPUs (Intel Xeon).", "The DFT code, double-range-separated hybrid single point with band energies (6 atoms, 49 k-points, bands at 4 k-points, spin-polarised): 44 s on 16 vCPUs (AMD EPYC).", "Together these used 23 vCPU-minutes."]}}